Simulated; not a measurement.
{"formula": "PuGa2", "space_group": "P6/mmm", "property": "surface energy and work function", "of": {"face": "(0 0 0 1)", "terminations": ["Pu, with 2 Ga at 1.72 Å beneath it as cut", "2 Ga, with Pu at 1.72 Å beneath it as cut"]}, "method": {"name": "r²SCAN on a slab", "program": "dft", "known_error": "In our r²SCAN tests on four faces of Fe and Ni, work functions were 0.25 to 1.0 eV too low, and Fe's mean surface energy matched measurement; other magnets' are untested."}, "notes": ["The slab was started in the crystal's magnetic order, and no other was tried at the face.", "Its f electrons can settle in other orbitals than the crystal's, which isn't checked directly. In our tests that moved a metal's surface energy by about 0.1 J/m², and made an oxide's far too high.", "The surface stress is rough: in our test on one face of a metal, it went from 0.8 to 1.9 N/m with the mesh and the thickness.", "The moments are sizes, for each element's outermost atoms, however deep those lie. Each is within a sphere whose radius is about 0.4 of its atom's shortest bond, so a change in that bond at the face changes the value by that alone.", "The cut breaks 33.9 Pu–Ga (3.13 Å) and 5.6 Pu–Pu (3.44 Å) bonds per nm², for the two new faces together.", "The slab's two sides differ, so its energy and stress are their means, and any pair of numbers is in the order of the terminations.", "The slab is bare and stoichiometric. A learned potential (PET-OMat) chose its cut and starting positions, from which r²SCAN relaxed it, with its middle held. A reconstruction may have been missed, and no other thickness was tried.", "The values leave out spin–orbit coupling.", "The remaining notes are on the crystal's structure and ground state.", "A partly filled 5f shell has several states in r²SCAN, and a calculation can end in one that is up to 0.1 eV per atom above the lowest, with another gap and another ranking of the magnetic orders. In our tests, r²SCAN's volumes for metals with moments on plutonium ran from 6% too small to 10% too large.", "The ground state's moments on plutonium are the spins alone, without the orbital moments that spin–orbit coupling brings. The real moments on plutonium, and their order, may be quite different, and in many such metals they vanish.", "DFT can miss strong correlation in the 5f bands of plutonium, so the real states at the Fermi level may be quite different.", "r²SCAN can give a metal moments that are too large, or that the real one lacks, and can choose the wrong order."], "caution": "The crystal's structure or ground state is in some doubt; see the notes after the results.", "values": {"mean_surface_energy_J_per_m2": 1.07, "work_function_eV": [2.65, 4.19], "mean_tensile_surface_stress_averaged_over_directions_N_per_m": 0.8, "outer_atoms_move_out_from_slab_middle_A": [{"Pu": 0.01}, {"Ga": -0.23}], "moment_within_spheres_of_topmost_atoms_μB": [{"Pu": 5.53}, {"Pu": 4.99}], "their_moment_within_spheres_in_the_crystal_μB": [{"Pu": 5.16}, {"Pu": 5.16}]}, "structure": {"cell": {"a": 4.521, "c": 3.441}, "sites": [["Pu", "1a", 0, 0, 0], ["Ga", "2d", "1/3", "2/3", 0.5]], "relaxed_in": "r²SCAN", "starting_structure": "a calculated one from the Materials Project", "slab": {"atoms": 12, "thickness_A": 13.8, "surface_cell": {"a": 4.52, "b": 4.52, "gamma": 120.0}}}, "ground_state": {"method": "r²SCAN", "program": "dft", "energy_above_hull_meV_per_atom": 0, "magnetic_order": "ferromagnetic", "kind_of_order_is_decided_in_this_method": false}, "notes_on_the_results": {"notes": ["The remaining notes are on the crystal's structure and ground state.", "The magnetic order is undecided, since the lowest states are too close to rank with confidence.", "Spin–orbit coupling takes the ground state's density of states at the Fermi level from 0.75 to 0.94 per eV per atom. So large a change may come from a sharp peak, and is then unreliable."]}, "run_times": {"this_property": ["The learned potential PET-OMat, first guess at the structure, which DFT may not use (3 atoms): 12 s on 4 vCPUs (AMD EPYC).", "The learned potential PET-OMat, screening and relaxations of candidate slabs, 3 runs (at most 96 atoms): from 22 s (1 face) to 1.7 min (12 faces) on 16 vCPUs (AMD EPYC), summing to 2.5 min.", "r²SCAN relaxation in a fixed cell, 4 runs (spin-polarised, cell with vacuum): from 93 s (12 atoms, 88 k-points, 4 steps) to 9.2 min (24 atoms, 44 k-points, 4 steps) on 16 vCPUs (AMD EPYC), summing to 18 min.", "r²SCAN single point, 2 runs (spin-polarised): 4.2 min (6 atoms, 1,632 k-points) and 7.6 min (15 atoms, 144 k-points, cell with vacuum) on 32 vCPUs (AMD EPYC).", "r²SCAN single point, 4 runs (spin-polarised): from 2.1 min (12 atoms, 192 k-points, cell with vacuum) to 7.8 min (24 atoms, 96 k-points, cell with vacuum) on 16 vCPUs (AMD EPYC), summing to 17 min.", "r²SCAN single point, 2 runs (spin-polarised): 47 s (3 atoms, 2,736 k-points) and 5.1 min (12 atoms, 144 k-points, cell with vacuum) on 4 vCPUs (AMD EPYC).", "Together these used 17 vCPU-hours.", "These runs were for 4 cuts of its faces together."]}}